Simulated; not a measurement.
{"formula": "ErFeO3", "space_group": "Pnma", "property": "the electronic and static permittivities, Born charges and optical vibrations at Γ", "method": {"name": "the dielectric response, starting from the crystal as relaxed in HSEsol", "program": "our DFT code", "run_in": "HSEsol", "as_run": ["Our DFT code calculated the response to a field and the vibrations at Γ by perturbation theory in HSEsol, for the relaxed crystal, in its magnetic order. The force constants come from a coarser k-mesh than usual, on which soft polar vibrations come out too soft."], "by_quantity": ["birefringence: HSEsol, of the electrons alone, at long wavelengths; in size", "refractive index: HSEsol, of the electrons alone, at long wavelengths"], "in_general": "Perturbation theory gives the electronic permittivity and, except in most magnets, the Born charges. Where it can't take the ground state's functional, another stands in. Harmonic vibrations give the ions' part. Against measurements, r²SCAN's electronic permittivity was typically 5% off (HSE06's 2%), at worst 31% high or 66% low, and the top frequency 3%. Across 120 crystals, r²SCAN's static permittivity was typically 4% off below 20, and 21% above. Our DFT code gives the electrons' response and force constants. A repeat uses VASP. Our own scripts take slopes where runs give only forces or Berry phases, impose symmetry and sum rules, find the modes, and apply Gonze and Lee's formulas.", "caveats": ["Our PAW files hold the 4f electrons of Er in the core, as those of a trivalent ion, so its 4f moments and levels are left out unless a method treats that shell by name."]}, "caution": "Some of these results are doubtful; see the notes after them.", "values": {"electronic_permittivity": 5.03, "static_permittivity": 24.1, "refractive_index": 2.242, "birefringence": 0.057, "lowest_optical_vibration_at_Γ_in_cm⁻¹": 76, "highest_vibration_at_Γ_without_the_longitudinal_shift_in_cm⁻¹": 686, "highest_vibration_at_Γ_with_the_longitudinal_shift_in_cm⁻¹": 686}, "structure": {"cell": {"a": 5.521, "b": 7.502, "c": 5.18}, "sites": [["Er", "4c", 0.0718, 0.25, 0.4788], ["Fe", "4a", 0, 0, 0], ["O", "4c", 0.4569, 0.25, 0.6177], ["O", "8d", 0.1946, 0.5603, 0.6914]], "relaxed_in": "HSEsol", "starting_structure": "a measured one from the Crystallography Open Database"}, "notes_on_the_results": {"notes": ["Our DFT code calculated the response to a field and the vibrations at Γ by perturbation theory in HSEsol, for the relaxed crystal, in its magnetic order. The force constants come from a coarser k-mesh than usual, on which soft polar vibrations come out too soft.", "Electronic permittivity ε∞, with the ions held: 5.16 along a, 4.90 along b and 5.02 along c, with a mean of 5.03. Well below the gap and above the vibrations, the mean gives a refractive index of 2.242, and the birefringence is 0.057.", "Born charges in e, as means over directions: Er +3.79, Fe +4.00, O1 −2.61 (principal values −3.18, −2.74 and −1.91), O2 −2.59 (principal values −3.33, −2.33 and −2.12).", "Static permittivity, with the ions free and the cell held: 22.0 along a, 26.3 along b and 24.0 along c, with a mean of 24.1. Of the 19.1 that the ions add to the mean, 3.41 comes from the vibration at 155 cm⁻¹ (kinetic energy 55% O, 28% Er and 18% Fe), 2.74 from that at 329 cm⁻¹ (52% Fe and 47% O) and 2.57 from that at 259 cm⁻¹ (69% Fe and 29% O). The polar vibrations' mean frequency, weighted by what each adds and taken over inverse squares, is 229 cm⁻¹.", "Optical vibrations at Γ, without the longitudinal shift, run from 76 to 686 cm⁻¹, and number 57. The lowest one's kinetic energy is 79% Er and 13% O, and the highest one's 100% O. With the field that a long polar wave brings, the polar vibrations reach 682 cm⁻¹ at most, so the highest frequency is still the 686 of one that isn't polar."]}, "run_times": {"this_calculation": ["Our DFT code, HSEsol DFPT Γ-point phonons with their ground state (20 atoms, 24 k-points, spin-polarised): 46 min on 32 vCPUs (Intel Xeon).", "Our DFT code, HSEsol single point (20 atoms, 24 k-points, spin-polarised): 93 s on 16 vCPUs (AMD EPYC).", "Our DFT code, HSEsol DFPT permittivity and Born charges with their ground state (20 atoms, 24 k-points, spin-polarised): 9.0 min on 32 vCPUs (Intel Xeon).", "Together these used 30 vCPU-hours."]}}